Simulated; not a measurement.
{"fragment": "CO", "formula": "CO", "covered_by": "O*, 9 in the cell, or 5.9 a nm²", "face": "TaSi₂(10-12)", "about": "Part of a network of reactions for the thermal atomic layer deposition of TaSi2 on itself. The slab was cut from the crystal at rev-vdW-DF2's lattice (a = 4.800, c = 6.586 Å), and is 7.6 Å thick, with its lowest 52% of atoms held and Si outermost. In rev-vdW-DF2 it had the lowest surface energy of 24 endings of 6 low-index faces that aren't polar, each in its smallest cell, at chemical potentials midway between those of the film's equilibria with its two neighbouring solids. In rev-vdW-DF2's tests of this slab with Cl, CO and an adatom, a finer k-mesh than the energies' moved an energy of adsorption by up to 0.009 eV (0.6%), a wider cell (where the site was the same) by 0.01 eV (0.7%), and more held layers by 0.06 eV (3.8%), where the percentages are of those energies' mean size.", "method": "Plane-wave PAW DFT in our DFT code. rev-vdW-DF2 made the structures and vibrations, from starts that learned potentials proposed, and r²SCAN+rVV10, optB88-vdW and RPBE are single points on those structures. optB88-vdW is close kin to rev-vdW-DF2, so their agreement shows little. RPBE has no dispersion, so it binds large fragments too weakly, to the slab and to each other. A star marks what is adsorbed. Energies are electronic, with no zero-point energy unless they say so. PET-MAD ran with D3 dispersion. The slab is Ta27Si60, with its lowest 45 atoms held, in a cell of 1.53 nm² by 22.5 Å, with a dipole correction. Its k-mesh is 2×2 shifted for structures and 3×3 shifted for energies, which are extrapolated from a Gaussian smearing of 0.2 eV. Each energy had a search for lower electronic states. rev-vdW-DF2's also tested for a magnet, and the other methods have spin only where it found one. In a bond or a structure the slab's atoms are marked (s) and the layer's (l), and z is from the slab's highest atom under the layer alone. Atoms count as bonded within 1.22 times the sum of their covalent radii plus 0.1 Å, and hollows of different stacking aren't told apart. Wavenumbers are with the slab held still, so by the reduced mass the stretch of a bond to one of its atoms is too low, by up to about half where that atom is much the lighter. The layer is held still too, so the stretch of a heavy atom's bond to one of its light atoms can be several times too low. The layer's copies are spectators, and whatever the equation names is added to them. Every structure has that same count, which stay whole on the slab but are arranged anew, and its energy is taken against the layer alone, as its own search arranged it, which needn't be the lowest way. What is added can squeeze the spectators into the rest of a small cell, which can cost more than on a wide face at this coverage. Only a metal atom that is added, bare or in a complex, may bond to spectators, and not if one of its ligands is their like. Any other bond to one counts as another species, and so as another step. Whether such a layer would form, or last at a process's temperature, isn't tested here.", "the_layer_alone_in_rev-vdW-DF2": {"copies_by_their_bonds": {"O to 1 Si and 2 Ta": 4, "O to 2 Si": 3, "O to 2 Si and 1 Ta": 2}, "it_rebuilds_the_face": "It moves atoms of the slab by up to about 1.0 Å."}, "known_errors": ["Against 9 binding energies of H, O and small molecules on Ru, Rh and Ir, derived from measurements, the mean absolute error was 0.33 eV (29% of the mean size) in rev-vdW-DF2, 0.49 (43%) in r²SCAN+rVV10, 0.33 (29%) in optB88-vdW and 0.29 (25%) in RPBE. In rev-vdW-DF2, all of them were too strong. RPBE's error is mostly that of NH₃ and two alkanes, which it binds too weakly or not at all. In rev-vdW-DF2, 7 differences between them of over 0.2 eV (0.61 on average) were 25% off, and 100% had the right sign. So rev-vdW-DF2 missed our pass mark (0.2 eV and 25%, with differences under 50% off and 85% right in sign). Trends between faces are barely tested. No measured case had a halogen, a precursor or a large ligand, or was on Mo or a compound.", "That check is of clean faces. Among spectators only two values were checked, water's binding among O on Ru and CO's barrier to burning among O on Rh (with 0.44 of a layer, against the measured 0.5), and the mean absolute error was 0.18 eV (20% of the mean size) in rev-vdW-DF2, 0.33 (37%) in r²SCAN+rVV10, 0.18 (21%) in optB88-vdW and 0.27 (30%) in RPBE. These are too few for a pass.", "A lower arrangement may exist. A fragment that is no step's reactant has seldom had such a start.", "Of 161 random states and tops on covered faces, a search twice as long from another seed found one lower by over 0.1 eV for 29 (18%), by 1.12 eV at most, and only a higher one for 25. It found one for 1 of the 2 that had none.", "In 14 random cases with no spin in the narrower cells, VASP's r²SCAN+rVV10 gave the saddles' heights over their two ends within 0.008 eV of this program's on average (1.0% of their mean size), and 0.04 eV at worst."], "search": "The learned potential PET-MAD relaxed 118 starts, and then 64 changes to the lowest. Another learned potential relaxed the lowest again. DFT relaxed 4 of the proposed structures.", "reaction": "CO(g) → CO*", "its_energy_eV": {"covered": {"rev-vdW-DF2": -1.48, "r²SCAN+rVV10": -1.6, "optB88-vdW": -1.4, "RPBE": -1.1, "range": "0.50 eV, 36% of their mean size (0.20 eV without RPBE)", "signs": "agree"}, "clean": {"rev-vdW-DF2": -1.42, "r²SCAN+rVV10": -1.49, "optB88-vdW": -1.38, "RPBE": -1.03}}, "rise_from_the_clean_face_eV": {"rev-vdW-DF2": -0.05, "r²SCAN+rVV10": -0.1, "optB88-vdW": -0.02, "RPBE": -0.07, "range": "0.08 eV, of values near zero (0.08 eV without RPBE)", "signs": "too near zero to tell"}, "in_rev-vdW-DF2": {"bonded": "C to 1 Ta", "bonded_on_the_clean_face": "C to 1 Ta", "bonds_to_the_slab_Å": {"C1–Ta(s)": [2.1]}, "own_bonds_Å": {"C1–O2": 1.16}, "bader_charge_e": -0.42, "bader_charges_e": {"C1": 0.69, "O2": -1.11}, "work_function_eV": {"the_layer_alone": 4.9, "with_it": 5.01}, "wavenumbers_cm-1": "53 83 377 419 425 1928", "to_the_nearest_spectators_Å": ["C1–O(l) 3.79", "C1–O(l) 4.06", "C1–O(l) 4.41"], "structure_Å": "C1 0.00 0.00 0.82; O2 -0.17 0.15 1.96; Ta(s) 0.31 -0.32 -1.23; O(l) 1.59 -3.40 0.28; O(l) -2.88 2.44 -0.65; O(l) 3.77 -1.96 -0.37"}, "notes_on_the_results": {"doubts": ["CO*, with the layer, moves an atom of the slab by about 0.95 Å, so it doesn't simply lie on the face as that was cut."]}, "run_times": ["a search for a fragment's layers with the learned potential PET-MAD (120 atoms): 5,534 s on 16 vCPUs (AMD EPYC).", "anneals by molecular dynamics, and relaxations with a learned potential, and not DFT (96 atoms): 139 s on one shared H100.", "relaxations with a learned potential, and not DFT, 2 runs (96 to 98 atoms): 1 s each on one shared H100.", "rev-vdW-DF2 relaxation of a slab in our DFT code, 8 runs (96 to 98 atoms): 109 to 272 s each on 16 vCPUs (AMD EPYC, Intel Xeon).", "rev-vdW-DF2 single point on a slab in our DFT code, with a search for lower electronic states, 3 runs (96 to 98 atoms): 33 to 661 s each on 16 vCPUs (AMD EPYC, Intel Xeon).", "a search for a fragment's poses with the learned potential PET-MAD (89 atoms): 212 s on 16 vCPUs (AMD EPYC).", "a search for a fragment's poses among spectators with the learned potential PET-MAD (98 atoms): 574 s on 16 vCPUs (AMD EPYC).", "r²SCAN+rVV10 single point on a slab in our DFT code, with a search for lower electronic states, 2 runs (96 to 98 atoms): 276 to 548 s each on 16 vCPUs (AMD EPYC, Intel Xeon).", "optB88-vdW single point on a slab in our DFT code, with a search for lower electronic states, 2 runs (96 to 98 atoms): 77 to 95 s each on 16 vCPUs (AMD EPYC).", "RPBE single point on a slab in our DFT code, with a search for lower electronic states, 2 runs (96 to 98 atoms): 69 to 268 s each on 16 vCPUs (AMD EPYC, Intel Xeon).", "rev-vdW-DF2 force constants of an adsorbate by finite differences in our DFT code (98 atoms): 561 s on 16 vCPUs (AMD EPYC)."]}